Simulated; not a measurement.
{"formula": "YScGe2O7", "space_group": "C2", "property": "electric field gradients and quadrupole couplings", "method": {"name": "r²SCAN", "program": "dft", "known_error": "In our tests on 74 crystals, 83 quadrupole couplings of various elements lay typically 10% from the measured ones, and within 25% four times in five, though small ones can be far off."}, "notes": ["The gradients are for atoms at rest. Vzz is the tensor's principal value of largest size. A coupling is the size of eQVzz/h, for the isotope's tabulated quadrupole moment Q (Stone, IAEA, INDC(NDS)-0833, 2021). A site's number counts its element's sites in the structure's order.", "The remaining notes are on the crystal's structure and ground state.", "The gap in r²SCAN is typically 20 to 30% too narrow, by our tests."], "caution": "Some of these results are doubtful; see the notes after them.", "values": {"sites": {"Y": {"Vzz_1e21_V_per_m2": 12.5, "asymmetry": 0.81}, "Sc": {"Vzz_1e21_V_per_m2": -3.31, "asymmetry": 0.45, "Vzz_axis": "at 24° to its shortest bond (to O)", "isotope": "45Sc", "quadrupole_coupling_size_MHz": 17.6, "highest_NQR_line_MHz": 3.69}, "Ge": {"Vzz_1e21_V_per_m2": 6.45, "asymmetry": 0.34, "isotope": "73Ge", "quadrupole_coupling_size_MHz": 30.6, "highest_NQR_line_MHz": 5.04}, "O1": {"Vzz_1e21_V_per_m2": 11.2, "asymmetry": 0.4, "isotope": "17O", "quadrupole_coupling_size_MHz": 6.92, "highest_NQR_line_MHz": 2.02}, "O2": {"Vzz_1e21_V_per_m2": 9.24, "asymmetry": 0.37, "isotope": "17O", "quadrupole_coupling_size_MHz": 5.72, "highest_NQR_line_MHz": 1.67}, "O3": {"Vzz_1e21_V_per_m2": 9.15, "asymmetry": 0.29, "isotope": "17O", "quadrupole_coupling_size_MHz": 5.66, "highest_NQR_line_MHz": 1.67}, "O4": {"Vzz_1e21_V_per_m2": 8.15, "asymmetry": 0.12, "isotope": "17O", "quadrupole_coupling_size_MHz": 5.04, "highest_NQR_line_MHz": 1.51}}}, "structure": {"cell": {"a": 6.824, "b": 8.824, "c": 4.885, "beta": 101.49}, "sites": [["Y", "2a", 0, 0, 0], ["Sc", "2a", 0, 0.6088, 0], ["Ge", "4c", 0.2279, 0.292, 0.4137], ["O", "2b", 0, 0.2335, 0.5], ["O", "4c", 0.1023, 0.7995, 0.2692], ["O", "4c", 0.214, 0.4584, 0.2174], ["O", "4c", 0.2384, 0.6359, 0.7938]], "relaxed_in": "r²SCAN", "starting_structure": "a calculated one from the Alexandria database"}, "ground_state": {"method": "r²SCAN", "program": "dft", "energy_above_hull_meV_per_atom": 7, "magnetic_order": "none"}, "notes_on_the_results": {"notes": ["Where the asymmetry is near 1, Vzz's sign and axis say little."]}, "run_times": {"this_property": ["r²SCAN single point with electric field gradients (11 atoms, 288 k-points): 20 s on 4 vCPUs (AMD EPYC)."]}}